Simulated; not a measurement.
{"formula": "Ac2GaAlO6", "space_group": "Fm-3m", "property": "relaxed structure and formation energy", "method": {"name": "r²SCAN", "program": "dft", "known_error": "On oxides and halides in our tests, it missed measured formation enthalpies by 0.07 eV per atom and volumes by 1% on average."}, "notes": ["A learned potential took the relaxation's first steps, and DFT finished it. No distortion of lower symmetry was looked for, except any that an order of spins or orbitals brings, so the crystal may be unstable against one.", "The values with spin–orbit coupling rest on a further run, with no atom moved. All the others leave it out.", "The hull is built from a list of measured and predicted phases of these elements, in the same method. Most of those were relaxed by a learned potential and then loosely by DFT, which in a few left the potential's cell as it was.", "Our list of phases has no other structure of this formula, so none was compared.", "Actinium has no stable isotope, so this crystal is radioactive.", "The gap in r²SCAN is typically 20 to 30% too narrow, by our tests."], "structure": {"cell": {"a": 7.803}, "sites": [["Ga", "4a", 0, 0, 0], ["Al", "4b", 0.5, 0.5, 0.5], ["Ac", "8c", 0.25, 0.25, 0.25], ["O", "24e", 0.2544, 0, 0]], "relaxed_in": "r²SCAN", "before_relaxation": {"source": "a calculated one from the Alexandria database", "space_group": "Fm-3m", "cell": {"a": 7.861}, "sites": [["Ga", "4a", 0, 0, 0], ["Al", "4b", 0.5, 0.5, 0.5], ["Ac", "8c", 0.25, 0.25, 0.25], ["O", "24e", 0.2548, 0, 0]]}}, "values": {"formation_energy_eV_per_atom": -3.282, "energy_above_hull_meV_per_atom": 0, "cohesive_energy_eV_per_atom": 6.33, "band_gap_eV": 4.69, "gap_is_direct": false, "least_direct_gap_eV": 4.72, "density_g_per_cm3": 9.04, "volume_Å3_per_atom": 11.88, "magnetic_order": "none", "formation_energy_with_spin_orbit_eV_per_atom": -3.277, "band_gap_with_spin_orbit_eV": 4.6, "least_direct_gap_with_spin_orbit_eV": 4.6, "dimensions_of_bonding": 3, "is_polar": false, "nearest_neighbours_Å": {"Al–O": 1.92, "Ga–O": 1.99, "Ac–O": 2.76}, "neighbours": {"Ga": "6 O at 1.99 Å [GaO₆ octahedron]", "Al": "6 O at 1.92 Å [AlO₆ octahedron]", "Ac": "12 O at 2.76 Å [AcO₁₂ cuboctahedron]", "O": "1 Al at 1.92 Å, 1 Ga at 1.99 Å (Al–O–Ga 180°) and 4 Ac at 2.76 Å"}, "shortest_distances_of_other_pairs_Å": {"Ga–Ac": 3.38, "Al–Ac": 3.38, "Ga–Al": 3.9, "Ac–Ac": 3.9}, "lowest_mixture_of_other_formulas": [{"formula": "AcAlO3", "space_group": "Pm-3m", "share_of_atoms": 0.5, "formation_energy_eV_per_atom": -3.597, "structure_is_from": "the Materials Project"}, {"formula": "AcGaO3", "space_group": "Pm-3m", "share_of_atoms": 0.5, "formation_energy_eV_per_atom": -2.963, "structure_is_from": "the Materials Project"}], "energy_above_that_mixture_meV_per_atom": -2}, "notes_on_the_results": {"notes": ["Through its 6 O, Ga shares faces with 8 Ac, and corners with 6 Al. Through its 6 O, Al shares faces with 8 Ac, and corners with 6 Ga. Through its 12 O, Ac shares faces with 4 Ga, 4 Al and 6 Ac, and corners with 12 Ac.", "The formation energy is relative to α-Ga, fcc Al, fcc Ac and O₂ molecules.", "The relaxed crystal is itself among the listed phases, one from Alexandria.", "No moments survive from a start with parallel spins.", "The band gap is indirect, from a point near k = (0.33, 0.33, 0) to Γ. The least direct gap lies at Γ. Here k is in the reciprocal axes of the conventional cell."]}, "run_times": {"relaxation_and_ground_state": ["The learned potential PET-MAD, first guess at the structure, which DFT may not use (10 atoms): 10 s on 4 vCPUs (Intel Xeon).", "r²SCAN single point, 3 runs (10 atoms): from 4 s (4×4×4 k-mesh) to 13 s (4×4×4 k-mesh, spin-polarised) on 4 vCPUs (Intel Xeon), summing to 25 s.", "r²SCAN relaxation (10 atoms, 4×4×4 k-mesh, 5 steps): 14 s on 4 vCPUs (Intel Xeon).", "r²SCAN single point with band energies, 2 runs (10 atoms, 4×4×4 k-mesh): 6 s (bands at 15 k-points) and 7 s (bands at 33 k-points) on 4 vCPUs (Intel Xeon).", "r²SCAN+SOC single point with band energies (10 atoms, 4×4×4 k-mesh, bands at 7 k-points): 34 s on 4 vCPUs (Intel Xeon).", "Together these used 6.4 vCPU-minutes."]}}